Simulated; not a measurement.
{"material": "amorphous Ga₄₀Sn₃₆Zn₂₄ oxide", "family": "amorphous oxide semiconductors", "design": {"base": "Ga", "second": "Zn", "second_percent": 24, "third": "Sn", "third_percent": 36, "fourth": null, "fourth_percent": 0}, "nominal_atomic_percent": {"Ga": 15.62, "O": 60.94, "Sn": 14.06, "Zn": 9.38}, "method": "One cell of this glass, which learned potentials quenched from the melt and DFT then relaxed. One cell's values scatter about the glass's. Springs kept the hot anions from pairing. So fast a quench leaves more disorder than a real glass has, and the composition may really crystallise or unmix. VASP then calculated the cells in r²SCAN+rVV10 at one k-point, without spin. A cell counts as relaxed if no force is over 0.15 eV/Å. A learned potential proposes how the ions follow a strain or a field, and directions in which it slides are pinned. That can leave one cell's modulus a fifth too high. The moduli are Voigt's averages, an upper bound. Neighbours are counted within 1.32 times the cation's usual distance to its three nearest anions, and their means are over the cations. The mean bond length averages each kind of bond's median. The formation energy is from the elements' crystals and molecules, whose runs had their own cutoff and k-meshes, with no correction. The electrons' responses are plain r²SCAN's. ε∞ is from our DFT code, by perturbation theory on a 3×3×3 mesh, with the cells as VASP had relaxed them. The ions' part of κ is VASP's, with Born charges from a finite field at one k-point. The spectrum is VASP's, of independent electrons on a 3×3×3 mesh, with the empty bands raised by HSE06's shift. Tauc's line is fitted where α is 30,000 to 200,000 per cm, and no gap is given where it ends well below the cells' lowest transitions. The index is at 633 nm, from our DFT code's ε∞, with that spectrum's dispersion.", "check_against_measurements": {"summary": "Against measurements on dense films and bulk glasses of oxides and oxynitrides, this method's mean error, and its root-mean-square error in a change, were: density 1% low and 5% (45 cases); Young's modulus 18% low and 21% (29 cases); index 1% high and 3% (34 cases); dielectric constant κ 3% low and 37% (76 cases); Tauc gap 13% low and 23% (31 cases, and 1 with no value). Over amorphous materials of all sorts, they were 1% high and 2% for 50 bond lengths, and 1% high and 13% for 53 coordination numbers. No formation energy or thermal conductivity was compared. Those cases had ε∞ from VASP's finite field at one k-point, so the index and κ with our DFT code's ε∞ haven't been compared with measurements.", "properties": {"density": {"bar": "met", "least_change_taken_as_resolved": "12%"}, "Young's modulus": {"bar": "missed, with an error in a change of 21% (23% among films), against a bar of 11% and 64% for predicting no change", "least_change_taken_as_resolved": "26%"}, "refractive index": {"bar": "missed, with an error in a change of 4.1% among films, against a bar of 3.5% and 19% for predicting no change", "least_change_taken_as_resolved": "7%"}, "dielectric constant κ": {"bar": "missed, with an error in a change of 37% (45% among films), against a bar of 15% and 90% for predicting no change", "least_change_taken_as_resolved": "57%"}, "mean bond length": {"bar": "missed, with an error in a change of 2.7% among films, against a bar of 2% and 22% for predicting no change", "least_change_taken_as_resolved": "4%"}, "mean coordination number": {"bar": "missed, with an error in a change of 13% (15% among films), against a bar of 10% and 69% for predicting no change", "least_change_taken_as_resolved": "17%"}}}, "atoms_in_the_cell": {"Ga": 16, "O": 62, "Sn": 14, "Zn": 10}, "density_g_per_cm3": 5.748, "youngs_modulus_gpa": 111.093, "mean_coordination": 4.825, "mean_bond_length_angstrom": 1.973, "formation_energy_ev_per_atom": -1.826, "static_dielectric_constant": 12.26, "refractive_index": 2.003, "bulk_modulus_gpa": 96.835, "shear_modulus_gpa": 42.441, "electronic_dielectric_constant": 3.86, "hse06_gap_between_levels_at_gamma_ev": 2.999, "failures": [], "structure_from_the_learned_potential": {"cubic_cell_side_angstrom": 10.876, "positions_angstrom": {"Ga": [[9.951, 8.833, 6.326], [10.199, 6.381, 8.367], [9.815, 0.162, 4.153], [7.745, 10.549, 6.965], [3.704, 2.861, 6.272], [0.338, 6.095, 5.225], [5.259, 4.994, 9.552], [3.246, 8.38, 8.872], [3.501, 2.106, 9.891], [9.635, 2.046, 1.807], [7.459, 5.145, 7.207], [4.29, 8.949, 3.824], [8.023, 3.874, 10.81], [4.051, 2.58, 3.18], [5.981, 4.855, 1.707], [6.304, 6.789, 4.493]], "O": [[8.49, 5.727, 8.6], [0.911, 7.767, 4.503], [6.442, 0.047, 0.964], [3.508, 9.8, 2.303], [2.485, 1.649, 3.204], [0.064, 2.217, 7.234], [0.538, 10.035, 6.352], [6.239, 5.683, 0.091], [7.638, 5.951, 5.531], [6.926, 5.683, 3.074], [7.726, 0.722, 8.541], [0.885, 4.443, 0.213], [10.465, 7.076, 6.678], [0.365, 10.259, 3.038], [10.121, 4.507, 5.441], [8.657, 0.725, 5.706], [7.951, 3.024, 4.519], [3.383, 7.41, 3.103], [5.007, 8.96, 8.038], [2.904, 1.232, 6.578], [0.506, 1.699, 1.348], [10.636, 1.822, 4.404], [3.092, 4.097, 7.453], [3.407, 1.153, 0.601], [8.052, 3.315, 7.245], [1.758, 2.087, 9.163], [4.689, 6.045, 5.117], [1.744, 7.748, 9.902], [6.623, 3.514, 9.584], [2.113, 5.643, 5.506], [6.026, 8.479, 3.96], [5.522, 2.859, 6.425], [8.479, 9.004, 7.36], [8.633, 0.68, 2.591], [0.854, 5.334, 8.564], [9.764, 3.756, 2.549], [4.756, 1.287, 8.747], [5.694, 5.393, 7.737], [3.336, 3.524, 4.624], [3.83, 6.337, 9.04], [9.557, 10.264, 0.246], [8.777, 8.21, 2.125], [3.758, 3.94, 10.109], [2.693, 10.176, 8.331], [1.399, 4.764, 3.022], [6.094, 0.317, 6.419], [7.065, 3.343, 1.458], [10.832, 10.675, 9.023], [3.627, 9.711, 5.352], [5.462, 1.508, 3.467], [3.079, 6.137, 0.88], [9.964, 6.232, 3.497], [7.254, 8.429, 10.732], [9.055, 5.336, 0.499], [9.276, 2.419, 10.785], [0.594, 7.375, 1.541], [4.133, 8.81, 10.641], [9.379, 9.259, 4.597], [1.58, 9.71, 0.616], [4.396, 4.305, 2.472], [9.887, 7.616, 9.688], [2.761, 7.684, 7.166]], "Sn": [[3.725, 5.967, 6.93], [3.168, 5.481, 3.746], [0.141, 9.076, 10.266], [6.468, 2.21, 8.09], [2.74, 8.041, 1.17], [8.558, 4.831, 3.974], [2.261, 5.53, 10.078], [4.28, 10.604, 7.093], [1.867, 0.313, 1.923], [10.483, 8.327, 3.115], [10.778, 5.382, 1.693], [9.461, 2.606, 5.905], [1.22, 0.554, 7.677], [7.948, 9.692, 1.245]], "Zn": [[8.169, 6.786, 10.454], [1.965, 8.771, 5.769], [1.222, 3.645, 7.775], [4.592, 10.499, 0.67], [5.956, 8.773, 9.567], [9.217, 0.701, 9.716], [0.499, 2.636, 10.53], [6.777, 1.576, 2.103], [1.083, 2.961, 3.629], [6.497, 1.819, 5.043]]}}, "structure_relaxed_by_dft": {"cubic_cell_side_angstrom": 10.852, "positions_angstrom": {"Ga": [[9.917, 8.802, 6.334], [10.172, 6.344, 8.372], [9.786, 0.145, 4.155], [7.71, 10.506, 6.953], [3.683, 2.853, 6.247], [0.344, 6.07, 5.221], [5.252, 4.999, 9.518], [3.236, 8.358, 8.854], [3.491, 2.104, 9.875], [9.611, 2.041, 1.812], [7.449, 5.126, 7.19], [4.291, 8.946, 3.811], [8.027, 3.885, 10.747], [4.03, 2.562, 3.139], [5.976, 4.856, 1.69], [6.306, 6.791, 4.482]], "O": [[8.473, 5.655, 8.622], [0.925, 7.738, 4.482], [6.43, 0.065, 0.943], [3.505, 9.793, 2.297], [2.472, 1.614, 3.242], [0.059, 2.206, 7.211], [0.524, 10.015, 6.332], [6.244, 5.697, 0.074], [7.641, 5.944, 5.518], [6.92, 5.69, 3.056], [7.691, 0.707, 8.53], [0.899, 4.426, 0.223], [10.438, 7.045, 6.676], [0.355, 10.224, 3.027], [10.094, 4.488, 5.431], [8.651, 0.703, 5.707], [7.927, 3.01, 4.498], [3.388, 7.4, 3.092], [5.003, 8.944, 8.008], [2.878, 1.225, 6.556], [0.509, 1.696, 1.354], [10.603, 1.817, 4.384], [3.088, 4.088, 7.446], [3.405, 1.178, 0.629], [8.035, 3.291, 7.226], [1.749, 2.073, 9.14], [4.689, 6.046, 5.096], [1.732, 7.718, 9.887], [6.593, 3.503, 9.558], [2.125, 5.624, 5.495], [6.043, 8.488, 3.927], [5.504, 2.868, 6.412], [8.43, 8.95, 7.364], [8.599, 0.665, 2.589], [0.858, 5.31, 8.55], [9.741, 3.754, 2.544], [4.736, 1.275, 8.725], [5.682, 5.397, 7.701], [3.326, 3.521, 4.594], [3.823, 6.336, 9.019], [9.533, 10.236, 0.269], [8.746, 8.169, 2.121], [3.756, 3.938, 10.089], [2.679, 10.155, 8.326], [1.399, 4.76, 3.018], [6.069, 0.326, 6.397], [7.069, 3.351, 1.439], [10.789, 10.637, 8.995], [3.625, 9.696, 5.342], [5.443, 1.487, 3.446], [3.09, 6.128, 0.885], [9.946, 6.218, 3.49], [7.233, 8.434, 10.723], [9.056, 5.338, 0.503], [9.27, 2.416, 10.746], [0.602, 7.369, 1.532], [4.132, 8.791, 10.615], [9.345, 9.208, 4.595], [1.583, 9.703, 0.603], [4.387, 4.292, 2.443], [9.851, 7.601, 9.67], [2.751, 7.671, 7.14]], "Sn": [[3.713, 5.955, 6.905], [3.17, 5.473, 3.722], [0.131, 9.058, 10.254], [6.446, 2.198, 8.069], [2.736, 8.032, 1.163], [8.541, 4.816, 3.955], [2.267, 5.51, 10.061], [4.26, 10.586, 7.08], [1.86, 0.312, 1.929], [10.455, 8.296, 3.112], [10.766, 5.375, 1.69], [9.436, 2.591, 5.887], [1.207, 0.549, 7.661], [7.922, 9.678, 1.276]], "Zn": [[8.139, 6.79, 10.466], [1.955, 8.755, 5.742], [1.214, 3.628, 7.749], [4.587, 10.488, 0.659], [5.945, 8.772, 9.545], [9.18, 0.69, 9.701], [0.494, 2.628, 10.507], [6.761, 1.593, 2.086], [1.093, 2.956, 3.639], [6.466, 1.826, 5.021]]}}, "run_times": ["r²SCAN response to a field in our DFT code, 4 runs (95 to 102 atoms): 28 to 33 s each on one H100."]}